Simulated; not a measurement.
{"formula": "CuNiInF6", "space_group": "P-31c", "property": "magnetic ordering temperature, exchange couplings and magnons", "method": {"name": "r²SCAN linear response, with a classical Monte Carlo", "program": "The DFT code and UppASD 6.0.2"}, "notes": ["These values belong to the calculated collinear order, which may well not be the real one, and another order would have others.", "The spins are turned slightly, with all the electrons free to relax, and the energy is mapped on E = −Σ J e·e over pairs of unit vectors, so a positive J favours parallel spins.", "The response leaves out the U with which the crystal was relaxed.", "The model leaves out anisotropy, which can hold a collinear order against a small gain.", "The Curie–Weiss temperature is much rougher than an ordering temperature, and can have the wrong sign where couplings compete.", "A coupling's neighbours are the number of such pairs that an atom of its first site has, on average.", "The remaining notes are on the crystal's structure and ground state.", "r²SCAN+U can choose the wrong magnetic order, or give one to a crystal that really has none."], "caution": "Some of these results are doubtful; see the notes after them.", "structure": {"cell": {"a": 5.399, "c": 9.032}, "sites": [["Cu", "2b", 0, 0, 0], ["Ni", "2c", "1/3", "2/3", 0.25], ["In", "2d", "2/3", "1/3", 0.25], ["F", "12i", 0.0114, 0.3552, 0.1313]], "relaxed_in": "r²SCAN+U (U = 2.4 eV on Ni)", "starting_structure": "a calculated one from the Alexandria database"}, "values": {"neel_temperature_K": null, "mean_field_temperature_K": null, "curie_weiss_temperature_K": 23, "model_keeps_the_order": false, "magnon_bandwidth_meV": null, "mean_spins_with_what_they_induce_μB": {"Ni": 2.17}, "chief_couplings": [{"pair": "Ni–Ni", "distance_Å": 5.4, "neighbours": 6, "spins": "parallel", "J_meV": 0.29}, {"pair": "Ni–Ni", "distance_Å": 5.49, "neighbours": 6, "spins": "opposed", "J_meV": 0.14}, {"pair": "Ni–Ni", "distance_Å": 7.7, "neighbours": 6, "spins": "opposed", "J_meV": 0.2}, {"pair": "Ni–Ni", "distance_Å": 9.35, "neighbours": 6, "spins": "parallel", "J_meV": 0.03}, {"pair": "Ni–Ni", "distance_Å": 9.4, "neighbours": 12, "spins": "opposed", "J_meV": 0.04}, {"pair": "Ni–Ni", "distance_Å": 10.52, "neighbours": 12, "spins": "parallel", "J_meV": 0.03}]}, "ground_state": {"method": "r²SCAN+U", "program": "dft", "energy_above_hull_meV_per_atom": 136, "magnetic_order": "antiferromagnetic", "kind_of_order_is_decided_in_this_method": false}, "notes_on_the_results": {"notes": ["An oxide or a halide without a gap is often a false metal, whose couplings can be far from the real crystal's.", "In this calculation it is a metal.", "All of one atom's couplings add up to: Ni −0.04 meV. In such a sum each counts as positive where it favours this order. The model fades them out between 12 and 24 Å, and each sum is of the faded ones, though the chief couplings are given whole. Couplings that aren't listed change these sums markedly. In the model, parallel spins lie 3.0 meV per spin below this order, with the structure held.", "Cooled in UppASD, the model ends in another collinear order, 3.0 meV per spin below this order. In that state the Ni–Ni pairs at 5.49 Å that are opposed in this order have a mean cosine of +1.00, and the Ni–Ni pairs at 7.70 Å that are opposed in this order have a mean cosine of +1.00.", "In a classical Monte Carlo (UppASD) the cooled state orders at 21 K, against 23 K in mean field. Since that state isn't the collinear order that was calculated, neither of its temperatures is given as a value. Couplings from small turns may not hold so far from the calculated order, so they suggest only that turning some spins would lower it.", "The response is on a k-mesh of 486 points, with a smearing of 0.1 eV.", "A metal's distant couplings converge slowly. In our test on 142 metals of up to 16 atoms, by the force theorem, a k-mesh 1.5 times as fine, with the couplings faded out by 36 Å, changed the mean-field temperature by a median 1%. It changed those stiffnesses and magnon speeds that we would give as values by a median 3%, and one in ten by over 14%, and it reversed the order's stability against small turns in 9 of the metals.", "The remaining notes are on the crystal's structure and ground state.", "The magnetic order is undecided, since the lowest states are too close to rank with confidence.", "The crystal comes out as a metal with its U, which suits insulators: a U favours moments, and an order of charges or orbitals that would open a gap can be missed."]}, "run_times": {"this_property": ["r²SCAN single point (18 atoms, 75 k-points, spin-polarised, light settings): 22 s on 4 vCPUs (AMD EPYC).", "r²SCAN single point with exchange couplings (18 atoms, 486 k-points, spin-polarised): 16 min on 16 vCPUs (Intel Xeon).", "UppASD, classical Heisenberg Monte Carlo temperature scan with the model's ground state (2 spins and 502 couplings per cell, supercells of some thousands of spins): 4.9 min on 2 vCPUs (AMD EPYC).", "Together these used 4.5 vCPU-hours."]}}